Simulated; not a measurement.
{"material": "amorphous Si₅₇B₄₃ oxide", "family": "silicate glasses and oxynitrides", "design": {"base": "B", "second": "Si", "second_percent": 57, "third": null, "third_percent": 0, "fourth": null, "fourth_percent": 0, "nitrogen": 0}, "nominal_atomic_percent": {"B": 15.44, "O": 64.09, "Si": 20.47}, "method": "One cell of this glass, which learned potentials quenched from the melt and DFT then relaxed. One cell's values scatter about the glass's. Springs kept the hot anions from pairing. So fast a quench leaves more disorder than a real glass has, and the composition may really crystallise or unmix. VASP then calculated the cells in r²SCAN+rVV10 at one k-point, without spin. A cell counts as relaxed if no force is over 0.15 eV/Å. A learned potential proposes how the ions follow a strain or a field, and directions in which it slides are pinned. That can leave one cell's modulus a fifth too high. The moduli are Voigt's averages, an upper bound. Neighbours are counted within 1.32 times the cation's usual distance to its three nearest anions, and their means are over the cations. The mean bond length averages each kind of bond's median. The formation energy is from the elements' crystals and molecules, whose runs had their own cutoff and k-meshes, with no correction. The electrons' responses are plain r²SCAN's. The spectrum is of independent electrons on a finer mesh, with the empty bands raised by HSE06's shift. Tauc's line is fitted where α is 30,000 to 200,000 per cm, and no gap is given where it ends well below the cells' lowest transitions. The index is at 633 nm, from ε∞ in a finite field, with that spectrum's dispersion.", "check_against_measurements": {"summary": "Against measurements on dense films and bulk glasses of oxides and oxynitrides, this method's mean error, and its root-mean-square error in a change, were: density 1% low and 5% (45 cases); Young's modulus 18% low and 21% (29 cases); index 1% high and 3% (34 cases); dielectric constant κ 3% low and 37% (76 cases); Tauc gap 13% low and 23% (31 cases, and 1 with no value). Over amorphous materials of all sorts, they were 1% high and 2% for 50 bond lengths, and 1% high and 13% for 53 coordination numbers. No formation energy or thermal conductivity was compared.", "properties": {"density": {"bar": "met", "least_change_taken_as_resolved": "12%"}, "Young's modulus": {"bar": "missed, with an error in a change of 21% (23% among films), against a bar of 11% and 64% for predicting no change", "least_change_taken_as_resolved": "26%"}, "refractive index": {"bar": "missed, with an error in a change of 4.1% among films, against a bar of 3.5% and 19% for predicting no change", "least_change_taken_as_resolved": "7%"}, "dielectric constant κ": {"bar": "missed, with an error in a change of 37% (45% among films), against a bar of 15% and 90% for predicting no change", "least_change_taken_as_resolved": "57%"}, "Tauc gap": {"bar": "missed, with an error in a change of 23%, against a bar of 9% and 39% for predicting no change", "least_change_taken_as_resolved": "26%"}, "mean bond length": {"bar": "missed, with an error in a change of 2.7% among films, against a bar of 2% and 22% for predicting no change", "least_change_taken_as_resolved": "4%"}, "mean coordination number": {"bar": "missed, with an error in a change of 13% (15% among films), against a bar of 10% and 69% for predicting no change", "least_change_taken_as_resolved": "17%"}}}, "atoms_in_the_cell": {"B": 16, "O": 66, "Si": 21}, "density_g_per_cm3": 2.147, "youngs_modulus_gpa": 49.882, "mean_coordination": 3.568, "mean_bond_length_angstrom": 1.526, "formation_energy_ev_per_atom": -2.819, "static_dielectric_constant": 3.745, "refractive_index": 1.477, "tauc_gap_ev": 8.449, "bulk_modulus_gpa": 36.011, "shear_modulus_gpa": 19.652, "electronic_dielectric_constant": 2.16, "hse06_gap_between_levels_at_gamma_ev": 7.597, "failures": [], "structure_from_the_learned_potential": {"cubic_cell_side_angstrom": 11.198, "positions_angstrom": {"B": [[9.865, 4.147, 10.196], [2.752, 4.038, 8.478], [9.394, 4.5, 7.784], [2.342, 3.568, 1.6], [3.282, 8.24, 9.098], [1.494, 3.838, 3.934], [0.547, 9.949, 4.419], [7.822, 9.623, 3.28], [8.253, 0.051, 6.903], [4.406, 7.307, 4.724], [0.553, 9.574, 2.086], [4.104, 9.012, 6.729], [4.604, 9.196, 10.938], [4.213, 7.054, 2.393], [10.268, 10.084, 9.373], [10.389, 6.665, 2.818]], "O": [[7.677, 4.72, 1.788], [10.543, 10.22, 1.952], [6.445, 4.442, 4.102], [10.01, 3.903, 8.853], [1.393, 3.644, 2.581], [4.384, 5.937, 4.781], [2.95, 7.135, 1.901], [5.108, 0.918, 7.918], [4.839, 3.745, 6.07], [7.532, 7.025, 0.394], [0.399, 1.374, 7.085], [2.422, 3.706, 7.204], [2.421, 7.193, 8.935], [1.225, 9.644, 3.26], [0.281, 1.105, 0.75], [2.564, 0.235, 8.123], [0.404, 4.275, 4.629], [8.424, 5.402, 8.021], [5.306, 8.472, 0.679], [7.636, 10.07, 7.23], [9.477, 9.108, 8.829], [9.046, 4.157, 3.946], [7.244, 7.69, 8.167], [3.661, 5.788, 10.827], [5.004, 10.437, 10.556], [4.315, 7.959, 5.912], [7.436, 9.721, 0.061], [1.009, 8.785, 1.071], [7.368, 8.632, 2.452], [1.834, 4.73, 9.231], [8.93, 0.971, 1.281], [6.489, 2.98, 8.876], [7.084, 0.574, 9.644], [9.158, 7.919, 6.456], [7.67, 1.253, 7.21], [9.766, 6.947, 4.008], [0.55, 6.77, 2.699], [8.603, 9.295, 4.335], [3.419, 1.554, 6.006], [7.362, 2.352, 2.897], [10.175, 2.103, 4.979], [9.792, 4.21, 6.521], [4.514, 7.863, 3.486], [9.948, 10.617, 10.582], [6.5, 5.848, 6.318], [7.495, 10.941, 3.141], [3.984, 3.7, 8.977], [3.94, 8.838, 8.081], [4.095, 10.286, 6.257], [0.185, 10.527, 8.709], [8.973, 5.053, 10.695], [3.496, 8.629, 10.396], [5.572, 4.19, 11.099], [0.514, 0.026, 4.857], [2.02, 3.027, 0.395], [5.907, 5.538, 8.855], [10.648, 3.422, 11.047], [6.366, 0.791, 0.994], [1.008, 1.788, 9.55], [5.085, 6.127, 1.863], [11.115, 8.95, 5.095], [1.185, 6.394, 0.056], [3.589, 4.087, 1.747], [9.706, 6.358, 1.691], [2.666, 3.562, 4.558], [9.489, 11.167, 6.339]], "Si": [[7.536, 0.979, 2.103], [7.645, 3.916, 3.184], [6.928, 8.427, 0.908], [2.254, 6.04, 10.084], [7.011, 6.118, 7.828], [3.328, 3.159, 5.969], [6.549, 1.439, 8.388], [0.67, 2.362, 11.012], [6.488, 11.005, 10.912], [1.04, 0.676, 8.394], [1.436, 7.251, 1.42], [10.732, 0.871, 5.83], [9.663, 8.25, 4.964], [10.205, 0.123, 0.808], [5.566, 4.983, 5.323], [10.144, 3.717, 5.039], [4.499, 5.033, 0.793], [3.804, 0.443, 7.103], [8.462, 5.772, 0.855], [8.414, 8.701, 7.676], [5.475, 4.103, 9.466]]}}, "structure_relaxed_by_dft": {"cubic_cell_side_angstrom": 11.204, "positions_angstrom": {"B": [[9.873, 4.142, 10.207], [2.745, 4.028, 8.493], [9.398, 4.502, 7.79], [2.352, 3.579, 1.601], [3.277, 8.239, 9.105], [1.49, 3.864, 3.938], [0.556, 9.959, 4.424], [7.825, 9.617, 3.282], [8.257, 0.058, 6.895], [4.426, 7.326, 4.713], [0.569, 9.578, 2.093], [4.114, 9.008, 6.732], [4.593, 9.208, 10.953], [4.221, 7.075, 2.382], [10.276, 10.082, 9.388], [10.384, 6.668, 2.822]], "O": [[7.675, 4.721, 1.791], [10.557, 10.217, 1.965], [6.446, 4.421, 4.11], [10.009, 3.897, 8.86], [1.401, 3.672, 2.583], [4.408, 5.951, 4.753], [2.95, 7.127, 1.906], [5.108, 0.908, 7.926], [4.826, 3.768, 6.081], [7.52, 7.021, 0.387], [0.389, 1.382, 7.103], [2.415, 3.693, 7.216], [2.41, 7.192, 8.945], [1.243, 9.659, 3.267], [0.286, 1.096, 0.755], [2.563, 0.24, 8.124], [0.397, 4.309, 4.625], [8.42, 5.401, 8.031], [5.296, 8.49, 0.699], [7.646, 10.077, 7.226], [9.476, 9.116, 8.833], [9.049, 4.162, 3.948], [7.243, 7.694, 8.167], [3.668, 5.798, 10.822], [5.0, 10.446, 10.562], [4.349, 7.962, 5.911], [7.43, 9.719, 0.058], [1.022, 8.786, 1.076], [7.367, 8.625, 2.452], [1.83, 4.72, 9.252], [8.938, 0.957, 1.272], [6.483, 2.979, 8.873], [7.089, 0.567, 9.642], [9.162, 7.921, 6.464], [7.666, 1.259, 7.208], [9.771, 6.94, 4.021], [0.541, 6.773, 2.696], [8.606, 9.29, 4.338], [3.427, 1.558, 6.009], [7.388, 2.347, 2.899], [10.207, 2.12, 4.977], [9.789, 4.22, 6.521], [4.516, 7.889, 3.476], [9.957, 10.602, 10.603], [6.509, 5.852, 6.312], [7.511, 10.937, 3.127], [3.98, 3.693, 8.988], [3.938, 8.827, 8.083], [4.083, 10.286, 6.263], [0.185, 10.536, 8.724], [8.983, 5.049, 10.712], [3.492, 8.63, 10.404], [5.579, 4.197, 11.096], [0.529, 0.027, 4.879], [2.029, 3.016, 0.405], [5.898, 5.538, 8.842], [10.664, 3.422, 11.06], [6.374, 0.794, 0.988], [1.015, 1.79, 9.562], [5.098, 6.149, 1.85], [11.113, 8.958, 5.081], [1.185, 6.384, 0.065], [3.597, 4.111, 1.741], [9.69, 6.378, 1.696], [2.655, 3.571, 4.572], [9.491, 11.191, 6.327]], "Si": [[7.547, 0.975, 2.099], [7.651, 3.914, 3.187], [6.921, 8.425, 0.91], [2.249, 6.039, 10.092], [7.012, 6.121, 7.826], [3.322, 3.162, 5.975], [6.549, 1.437, 8.389], [0.677, 2.357, 11.026], [6.488, 11.009, 10.914], [1.038, 0.678, 8.406], [1.438, 7.249, 1.424], [10.744, 0.882, 5.834], [9.665, 8.249, 4.971], [10.218, 0.109, 0.816], [5.57, 4.988, 5.32], [10.152, 3.734, 5.041], [4.51, 5.05, 0.784], [3.804, 0.442, 7.106], [8.458, 5.775, 0.856], [8.415, 8.706, 7.681], [5.471, 4.105, 9.462]]}}, "run_times": ["melt and quench on the learned potential PET-MAD-S 1.6, 4 runs (103 atoms): 3,128 to 8,775 s each on 4 vCPUs (AMD EPYC, Intel Xeon).", "r²SCAN+rVV10 relaxation in VASP, 6 runs (103 atoms): 243 to 1,478 s each on 16 vCPUs (AMD EPYC, Intel Xeon).", "r²SCAN response to a field in VASP, 4 runs (103 atoms): 1,068 to 1,811 s each on 16 vCPUs (AMD EPYC).", "r²SCAN response to a field in VASP (again, by damped steps, as the Born charges had missed their sum rule), 4 runs (103 atoms): 1,287 to 3,135 s each on 16 vCPUs (AMD EPYC, Intel Xeon).", "r²SCAN+rVV10 force constants in VASP, 4 runs (103 atoms): 447 to 505 s each on 16 vCPUs (AMD EPYC, Intel Xeon).", "r²SCAN+rVV10 elastic constants in VASP, 6 runs (103 atoms): 625 to 2,068 s each on 16 vCPUs (AMD EPYC).", "HSE06 levels in VASP, 4 runs (103 atoms): 98 to 170 s each on 16 vCPUs (AMD EPYC, Intel Xeon).", "r²SCAN optical spectrum in VASP, 4 runs (103 atoms): 401 to 750 s each on 16 vCPUs (AMD EPYC, Intel Xeon).", "melt and quench on the learned potential PET-MAD-S 1.6 (with VASP's single points, to correct its pressure), 2 runs (103 atoms): 4,504 to 7,052 s each on 4 vCPUs (AMD EPYC)."]}